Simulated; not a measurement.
{"formula": "Nb5Cu4Si4", "space_group": "I4/m", "property": "surface energy and work function", "of": {"face": "(0 0 1)", "termination": "Nb5Cu4Si4, with Nb5Cu4Si4 at 1.80 Å beneath it as cut"}, "method": {"name": "r²SCAN on a slab", "program": "dft", "known_error": "In our r²SCAN tests, work functions were 0.2 eV too low on average and up to 0.7 (37 faces of 16 crystals), and five elements' mean surface energies within 21% of measurement; compounds' are untested."}, "notes": ["The surface stress is rough: in our test on one face of a metal, it went from 0.8 to 1.9 N/m with the mesh and the thickness.", "The cut breaks 15.4 Nb–Si (2.60 to 2.69 Å), 11.6 Nb–Nb (2.99 to 3.23 Å), 7.7 Cu–Cu (2.61 Å), 7.7 Cu–Si (2.32 Å) and 7.7 Nb–Cu (2.91 Å) bonds per nm², for the two new faces together.", "The slab is bare and stoichiometric. A learned potential (PET-OMat) chose its cut and starting positions, from which r²SCAN relaxed it. A reconstruction may have been missed, and no other thickness was tried."], "values": {"surface_energy_J_per_m2": 2.63, "work_function_eV": 4.34, "tensile_surface_stress_averaged_over_directions_N_per_m": 2.6, "outer_atoms_move_out_from_slab_middle_A": {"Si": 0.12, "Cu": -0.01, "Nb": -0.19}}, "structure": {"cell": {"a": 10.178, "c": 3.592}, "sites": [["Nb", "2a", 0, 0, 0], ["Nb", "8h", 0.3042, 0.3703, 0], ["Cu", "8h", 0.1035, 0.581, 0], ["Si", "8h", 0.0586, 0.2536, 0]], "relaxed_in": "r²SCAN", "starting_structure": "a measured one from the Crystallography Open Database", "slab": {"atoms": 78, "thickness_A": 10.8, "surface_cell": {"a": 10.18, "b": 10.18, "gamma": 90.0}}}, "ground_state": {"method": "r²SCAN", "program": "dft", "energy_above_hull_meV_per_atom": 0, "magnetic_order": "none"}, "run_times": {"this_property": ["The learned potential PET-OMat, first guess at the structure, which DFT may not use (13 atoms): 9 s on 4 vCPUs (Intel Xeon).", "The learned potential PET-OMat, screening and relaxations of candidate slabs, 3 runs (at most 112 atoms): from 46 s (1 face) to 4.0 min (14 faces) on 16 vCPUs (AMD EPYC), summing to 6.1 min.", "r²SCAN relaxation in a fixed cell, 4 runs (cell with vacuum): from 43 s (39 atoms, 44 k-points, 5 steps) to 91 s (78 atoms, 16 k-points, 6 steps) on 16 vCPUs (AMD EPYC), summing to 4.3 min.", "r²SCAN single point, 7 runs: from 43 s (13 atoms, 1,248 k-points) to 94 s (78 atoms, 36 k-points, cell with vacuum) on 16 vCPUs (AMD EPYC), summing to 7.9 min.", "Together these used 4.9 vCPU-hours.", "These runs were for 4 cuts of its faces together."]}}